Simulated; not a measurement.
{"formula": "RbYMnSe3", "space_group": "Cmcm", "property": "magnetic ground state among collinear orders", "method": {"name": "r²SCAN+rVV10", "program": "dft", "known_error": "On insulators without a U in our tests, it told rightly whether a magnet has a net moment or is an antiferromagnet in 124 of 135, missed measured ordered moments by 0.4 μB on average, and gave an order to 9 of 22 that really have none. Its competing phases and elements may have used any of our builds. Put on one zero, their energies agreed within 0.13 meV per atom in nine of ten, but about one magnetic run in fifty ended in another state."}, "notes": ["The moments are spins alone, and a site's is that within a sphere whose radius is about 0.4 of its atom's shortest bond.", "Without a U, the gap in r²SCAN+rVV10 of a compound with moments on an open d shell can be several times too narrow."], "caution": "Some of these results are doubtful; see the notes after them.", "values": {"magnetic_order": "antiferromagnetic", "kind_of_order_is_decided_in_this_method": true, "net_moment_μB_per_formula_unit": 0.0, "site_moments_μB": {"Mn": [4.12, -4.12]}, "list_of_orders": [{"order": "the ground state's order (spins opposed in all of the Mn–Mn pairs at 4.18 Å, none at 5.63 Å and half at 7.78 Å)", "energy_meV_per_magnetic_atom": -69}, {"order": "spins opposed in all of the Mn–Mn pairs at 4.18 Å, half at 5.63 Å and half at 7.78 Å", "energy_meV_per_magnetic_atom": -60}, {"order": "spins opposed in all of the Mn–Mn pairs at 4.18 Å, all at 5.63 Å and half at 7.78 Å", "energy_meV_per_magnetic_atom": -50}, {"order": "spins opposed in none of the Mn–Mn pairs at 4.18 Å, all at 5.63 Å and none at 7.78 Å", "energy_meV_per_magnetic_atom": -40}, {"order": "parallel spins", "energy_meV_per_magnetic_atom": 0}]}, "structure": {"cell": {"a": 4.16, "b": 15, "c": 10.982}, "sites": [["Rb", "4c", 0, 0.2579, 0.25], ["Y", "4a", 0, 0, 0], ["Mn", "4c", 0, 0.5393, 0.25], ["Se", "4c", 0, 0.9408, 0.25], ["Se", "8f", 0, 0.3746, 0.5575]], "relaxed_in": "r²SCAN+rVV10", "starting_structure": "a calculated one from the Alexandria database"}, "ground_state": {"method": "r²SCAN+rVV10", "program": "dft", "energy_above_hull_meV_per_atom": 0}, "notes_on_the_results": {"notes": ["By their coarse meshes of k-points, the list's energies can be several meV off.", "Spins are opposed in all of the Mn–Mn pairs at 4.16 Å and in none at 5.62 Å. The spins form alternating (110) layers, 4.0 Å apart.", "This is the lowest state found from nine collinear starts. The list's distances and energies, per Mn, are from rougher runs with fewer k-points, on the structure relaxed from parallel spins. With the two compared states relaxed and with the full k-points, this state lies 70 meV per Mn below parallel spins. The list leaves out further states, from −38 up."]}}